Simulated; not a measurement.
{"formula": "TaON", "space_group": "P2_1/c", "property": "core-level shift in X-ray photoemission", "of": {"line": "Ta 4f", "reference": "tantalum, in space group 229"}, "method": {"name": "r²SCAN without spin–orbit coupling, with a core electron taken out of one atom in a supercell of 72 atoms, and the valence electrons relaxed (ΔSCF). Our own script subtracts the reference crystal's result", "program": "VASP 6.6.1, with our DFT code and pydefect 0.10.1 for a charged supercell's images", "known_error": "In our tests on 16 lines of oxides with a gap, 11 shifts were 0.4 to 1.5 eV above the measured ones, by 1.1 on average, and the others, which were Ti's and those of the narrow-gap Bi₂O₂Se, were up to 0.8 below them."}, "notes": ["The hole leaves the supercell charged. The screening part includes a correction of +0.28 eV for its periodic images, with the electrons' permittivity of 7.1 to 8.7 that our DFT code gives in r²SCAN.", "Counted from the valence band's top, as the known error's measurements of such crystals are too, a shift tells as much of that top as of the atom's charge. Counted from the Fermi level, as most spectra are, the line would lie higher by up to that top's real distance from the conduction band. The top is r²SCAN's, whose error differs between kinds of state, so a small shift between two crystals with unlike tops may be the functional's.", "A positive shift is a higher binding energy than the reference's. The initial-state part is from the level's depth in the ground state, and the screening part is positive where the hole is screened less well than in the reference. Satellites, vibrations and surfaces are left out.", "The level's depth is from the crystal's own cell, and the screening part from two runs of the supercell with the same settings, with the hole and without. There the hole's atom is a species of its own, and the others may have softer PAW files.", "The reference was calculated at its measured structure.", "The remaining notes are on the crystal's structure and ground state.", "The gap in r²SCAN is typically 20 to 30% too narrow, by our tests."], "caution": "The crystal's structure or ground state is in some doubt; see the notes after the results.", "structure": {"cell": {"a": 4.972, "b": 5.035, "c": 5.186, "beta": 99.64}, "sites": [["Ta", "4e", 0.207, 0.0453, 0.2839], ["O", "4e", 0.4378, 0.1742, 0.653], ["N", "4e", 0.0557, 0.744, 0.5211]], "relaxed_in": "r²SCAN", "starting_structure": "a measured one from the Crystallography Open Database"}, "values": {"binding_energy_from_the_valence_band_top_eV": 23.69, "binding_energy_shift_eV": 2.09, "initial_state_part_eV": 0.84, "screening_part_eV": 1.25, "counted_from": "the valence band's top", "reference_counted_from": "the Fermi level"}, "ground_state": {"method": "r²SCAN", "program": "our DFT code", "energy_above_hull_meV_per_atom": 0, "magnetic_order": "none"}, "notes_on_the_results": {"notes": ["The remaining notes are on the crystal's structure and ground state.", "Only estimates put some other structures of this formula higher, so one may still be lower. They rest partly on a stored DFT result in ABINIT's r²SCAN, shifted by a fit to the scale of our DFT code's r²SCAN, and partly on a structure that a learned potential relaxed, and DFT didn't."]}, "run_times": {"this_property": ["Our DFT code, r²SCAN DFPT permittivity and Born charges with their ground state (12 atoms, 144 k-points, further k-points of its own for the field's response): 12 s on 16 vCPUs (AMD EPYC).", "pydefect, image-charge correction: 2 s on 4 vCPUs (Intel Xeon).", "Its runs, timed or not, include those on its reference."]}}